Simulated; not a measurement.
{"series": "Ions by the loss of Me from SiH₄₋ₙMeₙ, in the gas", "what_changes": "the number of H ligands that Me replaces, n", "about": "These values are gathered from the members' own records, and the series may have further members that aren't given here. A pair of members is compared in the methods that have both. The methods disagree on it if two put it in opposite orders, each by more than any stated margin, and it's otherwise too close to tell if one is within that margin. Signs are counted likewise. A percentage is null where the mean size is within the margin. Agreement between methods doesn't show that they're right.", "quantities": [{"quantity": "the threshold at 0 K of dissociative attachment, with the electron on what is lost, in eV", "methods_and_checks": ["A threshold is the least energy that an electron has to bring for the parts at rest, with no barrier or resonance calculated, and a negative one means that the step gives out energy. Single points in PySCF, in a triple-zeta basis with diffuse functions (quadruple zeta for CCSD(T)), on ωB97X-D3(BJ) structures, with a shared spin–orbit shift and, unless the value is vertical, zero-point energy. A member may never have been made. Each ion has the lowest form that any start reached. Other isomers weren't searched for, and may lie lower. Thresholds of attachment aren't checked against measurements."], "members": [{"member": "e⁻ + SiH3Me → SiH3 + CH3⁻", "ωB97M-V": 3.76, "PBE0-D3(BJ)": 3.71, "r²SCAN-D4": 3.58, "B2GP-PLYP-D3(BJ)": 3.73, "CCSD(T)": 3.68}, {"member": "e⁻ + SiH2Me2 → SiH2Me + CH3⁻", "ωB97M-V": 3.84, "PBE0-D3(BJ)": 3.77, "r²SCAN-D4": 3.65, "B2GP-PLYP-D3(BJ)": 3.8, "CCSD(T)": 3.76}, {"member": "e⁻ + SiHMe3 → SiHMe2 + CH3⁻", "ωB97M-V": 3.9, "PBE0-D3(BJ)": 3.81, "r²SCAN-D4": 3.7, "B2GP-PLYP-D3(BJ)": 3.84, "CCSD(T)": 3.82}, {"member": "e⁻ + SiMe4 → SiMe3 + CH3⁻", "ωB97M-V": 3.97, "PBE0-D3(BJ)": 3.86, "r²SCAN-D4": 3.75, "B2GP-PLYP-D3(BJ)": 3.9, "CCSD(T)": 3.88}], "agreement": {"margin": 0.05, "all methods": {"on_each_member's_sign": {"agree": 4, "disagree": 0}, "on_each_pair's_order": {"agree": 4, "disagree": 0, "too_close_to_tell": 2}}, "PBE0-D3(BJ) against ωB97M-V": {"on_each_member's_sign": {"agree": 4, "disagree": 0}, "on_each_pair's_order": {"agree": 4, "disagree": 0, "too_close_to_tell": 2}, "mean_difference": -0.08, "mean_absolute_difference_as_percent_of_the_mean_size": 2.1, "mean_absolute_difference_in_changes_between_members_as_percent_of_their_mean_size": 29.0}, "r²SCAN-D4 against ωB97M-V": {"on_each_member's_sign": {"agree": 4, "disagree": 0}, "on_each_pair's_order": {"agree": 4, "disagree": 0, "too_close_to_tell": 2}, "mean_difference": -0.197, "mean_absolute_difference_as_percent_of_the_mean_size": 5.1, "mean_absolute_difference_in_changes_between_members_as_percent_of_their_mean_size": 18.8}, "B2GP-PLYP-D3(BJ) against ωB97M-V": {"on_each_member's_sign": {"agree": 4, "disagree": 0}, "on_each_pair's_order": {"agree": 5, "disagree": 0, "too_close_to_tell": 1}, "mean_difference": -0.05, "mean_absolute_difference_as_percent_of_the_mean_size": 1.3, "mean_absolute_difference_in_changes_between_members_as_percent_of_their_mean_size": 20.3}, "CCSD(T) against ωB97M-V": {"on_each_member's_sign": {"agree": 4, "disagree": 0}, "on_each_pair's_order": {"agree": 6, "disagree": 0}, "mean_difference": -0.0825, "mean_absolute_difference_as_percent_of_the_mean_size": 2.1, "mean_absolute_difference_in_changes_between_members_as_percent_of_their_mean_size": 4.3}}}, {"quantity": "the threshold at 0 K of dissociative ionisation, in eV", "methods_and_checks": ["A threshold is the least energy that an electron has to bring for the parts at rest, with no barrier or resonance calculated, and a negative one means that the step gives out energy. Single points in PySCF, in a triple-zeta basis with diffuse functions (quadruple zeta for CCSD(T)), on ωB97X-D3(BJ) structures, with a shared spin–orbit shift and, unless the value is vertical, zero-point energy. A member may never have been made. Each ion has the lowest form that any start reached. Other isomers weren't searched for, and may lie lower. The check that follows covers only the members that are marked as within it. On 16 measured thresholds of dissociative ionisation (of halomethanes, three hydrides and three carbonyls), ωB97M-V is off by a mean of 0.25 eV (2.1%), which passes the limit of 3% that was set beforehand, as do its trends."], "members": [{"member": "e⁻ + SiH3Me → SiH3⁺ + CH3 + 2 e⁻", "ωB97M-V": 11.79, "PBE0-D3(BJ)": 11.85, "r²SCAN-D4": 11.79, "B2GP-PLYP-D3(BJ)": 11.69, "CCSD(T)": 11.82}, {"member": "e⁻ + SiH2Me2 → SiH2Me⁺ + CH3 + 2 e⁻", "ωB97M-V": 11.1, "PBE0-D3(BJ)": 11.12, "r²SCAN-D4": 11.03, "B2GP-PLYP-D3(BJ)": 11.02, "CCSD(T)": 11.17}, {"member": "e⁻ + SiHMe3 → SiHMe2⁺ + CH3 + 2 e⁻", "ωB97M-V": 10.52, "PBE0-D3(BJ)": 10.51, "r²SCAN-D4": 10.4, "B2GP-PLYP-D3(BJ)": 10.45, "CCSD(T)": 10.62}, {"member": "e⁻ + SiMe4 → SiMe3⁺ + CH3 + 2 e⁻", "ωB97M-V": 10.07, "PBE0-D3(BJ)": 10.03, "r²SCAN-D4": 9.92, "B2GP-PLYP-D3(BJ)": 10.01, "CCSD(T)": 10.19}], "agreement": {"margin": 0.05, "all methods": {"on_each_member's_sign": {"agree": 4, "disagree": 0}, "on_each_pair's_order": {"agree": 6, "disagree": 0}}, "PBE0-D3(BJ) against ωB97M-V": {"on_each_member's_sign": {"agree": 4, "disagree": 0}, "on_each_pair's_order": {"agree": 6, "disagree": 0}, "mean_difference": 0.0075, "mean_absolute_difference_as_percent_of_the_mean_size": 0.3, "mean_absolute_difference_in_changes_between_members_as_percent_of_their_mean_size": 5.7}, "r²SCAN-D4 against ωB97M-V": {"on_each_member's_sign": {"agree": 4, "disagree": 0}, "on_each_pair's_order": {"agree": 6, "disagree": 0}, "mean_difference": -0.085, "mean_absolute_difference_as_percent_of_the_mean_size": 0.8, "mean_absolute_difference_in_changes_between_members_as_percent_of_their_mean_size": 8.7}, "B2GP-PLYP-D3(BJ) against ωB97M-V": {"on_each_member's_sign": {"agree": 4, "disagree": 0}, "on_each_pair's_order": {"agree": 6, "disagree": 0}, "mean_difference": -0.0775, "mean_absolute_difference_as_percent_of_the_mean_size": 0.7, "mean_absolute_difference_in_changes_between_members_as_percent_of_their_mean_size": 2.3}, "CCSD(T) against ωB97M-V": {"on_each_member's_sign": {"agree": 4, "disagree": 0}, "on_each_pair's_order": {"agree": 6, "disagree": 0}, "mean_difference": 0.08, "mean_absolute_difference_as_percent_of_the_mean_size": 0.7, "mean_absolute_difference_in_changes_between_members_as_percent_of_their_mean_size": 5.2}}}, {"quantity": "the threshold at 0 K of dissociative attachment, with the electron on what remains, in eV", "methods_and_checks": ["A threshold is the least energy that an electron has to bring for the parts at rest, with no barrier or resonance calculated, and a negative one means that the step gives out energy. Single points in PySCF, in a triple-zeta basis with diffuse functions (quadruple zeta for CCSD(T)), on ωB97X-D3(BJ) structures, with a shared spin–orbit shift and, unless the value is vertical, zero-point energy. A member may never have been made. Each ion has the lowest form that any start reached. Other isomers weren't searched for, and may lie lower. Thresholds of attachment aren't checked against measurements."], "members": [{"member": "e⁻ + SiH3Me → SiH3⁻ + CH3", "ωB97M-V": 2.37, "PBE0-D3(BJ)": 2.32, "r²SCAN-D4": 2.18, "B2GP-PLYP-D3(BJ)": 2.43, "CCSD(T)": 2.36}, {"member": "e⁻ + SiH2Me2 → SiH2Me⁻ + CH3", "ωB97M-V": 2.72, "PBE0-D3(BJ)": 2.68, "r²SCAN-D4": 2.55, "B2GP-PLYP-D3(BJ)": 2.76, "CCSD(T)": 2.69}, {"member": "e⁻ + SiHMe3 → SiHMe2⁻ + CH3", "ωB97M-V": 2.95, "PBE0-D3(BJ)": 2.93, "r²SCAN-D4": 2.79, "B2GP-PLYP-D3(BJ)": 2.96, "CCSD(T)": 2.9}, {"member": "e⁻ + SiMe4 → SiMe3⁻ + CH3", "ωB97M-V": 3.1, "PBE0-D3(BJ)": 3.07, "r²SCAN-D4": 2.94, "B2GP-PLYP-D3(BJ)": 3.08, "CCSD(T)": 3.02}], "agreement": {"margin": 0.05, "all methods": {"on_each_member's_sign": {"agree": 4, "disagree": 0}, "on_each_pair's_order": {"agree": 6, "disagree": 0}}, "PBE0-D3(BJ) against ωB97M-V": {"on_each_member's_sign": {"agree": 4, "disagree": 0}, "on_each_pair's_order": {"agree": 6, "disagree": 0}, "mean_difference": -0.035, "mean_absolute_difference_as_percent_of_the_mean_size": 1.3, "mean_absolute_difference_in_changes_between_members_as_percent_of_their_mean_size": 4.1}, "r²SCAN-D4 against ωB97M-V": {"on_each_member's_sign": {"agree": 4, "disagree": 0}, "on_each_pair's_order": {"agree": 6, "disagree": 0}, "mean_difference": -0.17, "mean_absolute_difference_as_percent_of_the_mean_size": 6.1, "mean_absolute_difference_in_changes_between_members_as_percent_of_their_mean_size": 4.1}, "B2GP-PLYP-D3(BJ) against ωB97M-V": {"on_each_member's_sign": {"agree": 4, "disagree": 0}, "on_each_pair's_order": {"agree": 6, "disagree": 0}, "mean_difference": 0.0225, "mean_absolute_difference_as_percent_of_the_mean_size": 1.2, "mean_absolute_difference_in_changes_between_members_as_percent_of_their_mean_size": 11.2}, "CCSD(T) against ωB97M-V": {"on_each_member's_sign": {"agree": 4, "disagree": 0}, "on_each_pair's_order": {"agree": 6, "disagree": 0}, "mean_difference": -0.0425, "mean_absolute_difference_as_percent_of_the_mean_size": 1.5, "mean_absolute_difference_in_changes_between_members_as_percent_of_their_mean_size": 9.5}}}]}